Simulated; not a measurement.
{"material": "amorphous SiO₂/largely crystalline HfO₂ with an oxide layer of 50% Gd and 50% P", "family": "dipole layers between amorphous silica and largely crystalline hafnia", "design": {"dopant": "P", "codopant": "Gd", "share": 50}, "added_cations_1e14_per_cm2": {"Gd": 3.63, "P": 3.63}, "method": "Learned potentials made this structure. NEP89 quenched the two films, and PET-MAD relaxed them, and then, with every mass set to 25 u, melted the middle of the stack at 5000 K, held it at 3200 K for 4.5 ps, cooled it to 1400 K in 9 ps and then to 100 K, and relaxed it. r²SCAN in VASP at 420 eV (PAW, Γ point, dipole correction) then relaxed it for up to 12 steps, towards 0.12 eV/Å. Atoms tagged 0 stayed where the potentials put them, and those tagged 2 moved as one body. A threshold shift is the vacuum step of a blank, which is the same stack with a layer of HfO₂, less this stack's. The learned potential is poor for open 4f shells, so it melted Y in place of Gd, and only the DFT relaxation tells the two apart. There Gd is trivalent, with its 4f electrons held in the core, so their levels are left out of the gap. In trials with P alone, no chain of bonds joined the silica to the hafnia in 3 of 16 cells. The shift of such a cell is that of two separate faces with the oxide between them, and not of a bonded gate stack. Our DFT code has no PAW file of Eu, Gd or Yb with 4f in the core, so VASP calculated these cells. The undoped ones are our DFT code's.", "check_against_measurements": "This method missed its check: for six elements, differences between mean shifts were 0.32 V off, where 0.25 was allowed and predicting no change gives 0.44. That supports a large change's direction, and not its size. The other quantities are unchecked. Measured with Gd alone, in other stacks: about −0.35 V from a cap of unknown dose, though +0.11 V without the gate's silicon overlayer (Caraveo-Frescas et al., Applied Physics Letters, 2012). No measured shift was compared for P.", "limits": "There is no silicon channel, gate metal or fixed charge, and the layer was put at the interface by hand. The potentials have no explicit long-range electrostatics. PET-MAD's energies favour large dipoles more than r²SCAN's do, so it probably exaggerates differences between layers. The slab's free faces can set its gap. The melt's height is fixed by an assumed volume for each oxide, which the added thickness mostly repeats.", "note": "This is one small glass. Its step scatters from glass to glass by 0.6 to 1.2 V, depending on the layer, so only the mean of many is a prediction. A state's shares are of its weight inside VASP's PAW spheres, and another division would give other shares.", "zero_of_the_shifts": "The blank only adds HfO₂ to HfO₂, which should shift nothing, yet its vacuum step lies 0.26 ± 0.05 V from that of the stack with no layer, for an unknown cause. So the zero of these shifts is unsure by about that much, and those from the blank were mostly more negative than the measured ones.", "threshold_shift_of_all_cells_V": {"mean": -0.364, "standard_error": 0.089, "cells": 127, "mean_from_the_stack_with_no_layer": -0.092}, "r2SCAN": {"vacuum_step_hafnia_less_silica_eV": -1.105, "slab_gap_eV": 4.549, "highest_filled_state_shares": {"Si": 0.0, "O": 0.93, "Hf": 0.06, "Gd": 0.01, "P": 0.0}, "lowest_empty_state_shares": {"Si": 0.0, "O": 0.14, "Hf": 0.86, "Gd": 0.0, "P": 0.0}, "threshold_shift_V": -0.728, "largest_force_left_eV_per_angstrom": 0.112, "dopants": {"Gd": {"effective_coordination_number": 5.48, "oxygen_bond_angstrom": 2.307, "share_of_its_oxygens_on_Si": 0.32, "share_of_its_oxygens_on_Hf": 0.47}, "P": {"effective_coordination_number": 3.98, "oxygen_bond_angstrom": 1.529, "share_of_its_oxygens_on_Si": 0.31, "share_of_its_oxygens_on_Hf": 0.38}}, "Si_O_Si_bridges": 40, "oxygens_on_one_Si": 16, "O_O_bonds": 0}, "structure_from_the_learned_potentials": {"cell_angstrom": [10.5, 10.5, 30.0], "elements": "Si O O O O Si O Si O O O O O O O O Si O O O O Si Si O Si Si Si Si O O O O O O O O O Si O O O Si Si O O O Si O Si Si Si Si O O Si O O O O O O O Si Si O O Si Si O Si O O Hf O O O Hf O O Hf O Hf Hf Hf O O O Hf Hf Hf O O O O O O O O O O O Hf O Hf Hf O O O Hf Hf O Hf O Hf O O O O O Hf Hf O O O O O Hf O O O O Hf Hf O Hf O O O O O O O Hf Hf Gd Gd Gd O O O P O O O O O O O O P O Gd O O O O P P", "tags": "111110011001101000000000011101110111111111001001100110110110101100000001212111111121211212121212122122221121111111212222212221112212211122221222111111111111111111111111", "positions_angstrom": [[1.695, 9.075, 11.279], [4.821, 5.461, 12.575], [7.825, 0.221, 13.439], [6.424, 8.438, 13.566], [4.303, 0.547, 10.435], [8.188, 0.898, 6.945], [1.486, 5.811, 5.296], [4.091, 1.866, 11.411], [0.525, 7.949, 11.069], [5.612, 6.841, 7.293], [10.018, 4.666, 8.556], [8.541, 3.613, 10.206], [1.319, 9.64, 12.824], [2.063, 1.444, 7.916], [8.777, 9.036, 10.423], [3.98, 1.221, 5.968], [5.26, 0.381, 6.538], [0.76, 6.857, 7.612], [5.217, 0.581, 8.139], [10.128, 4.132, 6.049], [8.543, 2.496, 7.272], [6.962, 6.324, 8.091], [1.515, 7.2, 6.206], [6.756, 0.891, 6.133], [4.861, 9.972, 9.247], [7.896, 9.07, 13.674], [9.727, 2.584, 10.639], [1.173, 2.555, 18.102], [9.312, 0.175, 5.971], [7.238, 4.744, 12.048], [8.95, 6.332, 10.9], [2.153, 4.939, 12.392], [3.102, 7.544, 6.419], [0.487, 9.061, 15.22], [2.956, 2.921, 10.806], [3.131, 8.416, 11.438], [6.233, 9.367, 9.873], [1.868, 4.123, 11.008], [1.524, 10.281, 10.149], [10.325, 1.67, 9.413], [6.804, 5.536, 9.522], [5.796, 4.218, 12.564], [1.259, 4.335, 6.01], [4.125, 8.691, 8.554], [1.696, 5.302, 9.88], [7.865, 5.227, 7.226], [2.407, 1.551, 6.286], [9.032, 8.264, 12.835], [9.429, 7.841, 11.308], [0.943, 5.465, 8.433], [9.067, 4.085, 7.305], [7.709, 9.16, 9.235], [9.179, 1.651, 11.83], [0.387, 9.993, 7.835], [8.981, 1.395, 13.417], [0.707, 3.78, 19.153], [1.448, 0.438, 5.59], [8.96, 2.699, 14.342], [4.529, 1.038, 15.527], [7.754, 7.709, 8.524], [0.443, 3.436, 11.246], [8.077, 10.421, 8.29], [7.922, 5.072, 10.639], [3.651, 0.472, 14.275], [0.643, 8.482, 5.653], [5.111, 9.277, 6.214], [0.287, 9.986, 6.212], [4.492, 8.036, 7.097], [2.027, 2.975, 5.552], [0.948, 0.635, 8.837], [1.867, 4.512, 7.513], [5.362, 2.86, 11.734], [8.452, 9.703, 23.165], [5.633, 5.933, 19.842], [4.571, 9.696, 24.651], [9.036, 2.569, 20.904], [9.821, 0.724, 20.413], [6.461, 0.705, 20.321], [0.129, 5.451, 17.026], [1.264, 5.896, 18.581], [3.756, 0.618, 18.879], [4.648, 7.729, 20.603], [0.617, 0.942, 24.262], [2.212, 9.841, 19.366], [7.337, 0.954, 22.882], [8.523, 6.33, 21.037], [6.173, 3.682, 14.126], [5.869, 0.949, 24.276], [7.488, 6.655, 19.197], [3.209, 6.187, 23.171], [3.587, 9.67, 20.972], [1.762, 9.689, 24.69], [3.402, 2.781, 21.098], [4.572, 6.191, 24.653], [3.384, 6.215, 21.074], [1.764, 6.186, 24.69], [3.122, 5.037, 18.613], [7.017, 6.203, 24.704], [1.767, 2.688, 24.689], [0.479, 5.975, 20.467], [4.622, 4.447, 22.688], [0.62, 7.94, 24.267], [4.618, 0.944, 22.69], [0.619, 4.439, 24.266], [9.809, 4.023, 15.717], [5.1, 2.863, 19.228], [4.574, 2.699, 24.645], [7.233, 8.248, 17.673], [4.618, 1.832, 17.448], [10.239, 7.932, 20.608], [8.33, 4.868, 18.947], [4.631, 1.216, 20.57], [2.762, 3.927, 14.697], [9.56, 4.473, 20.414], [9.864, 0.954, 22.678], [0.753, 9.822, 20.802], [9.869, 7.948, 22.683], [4.622, 7.939, 22.693], [9.822, 9.703, 24.636], [5.868, 4.449, 24.278], [8.455, 6.203, 23.171], [0.506, 4.892, 14.284], [7.34, 7.951, 22.885], [7.017, 2.7, 24.698], [7.014, 9.7, 24.695], [8.706, 9.632, 20.975], [4.208, 4.479, 20.202], [9.07, 10.463, 18.546], [2.091, 0.939, 22.874], [9.823, 6.197, 24.644], [1.281, 7.985, 19.2], [8.453, 2.704, 23.167], [3.208, 9.69, 23.172], [6.119, 0.34, 17.544], [7.186, 9.905, 19.041], [9.3, 7.617, 18.882], [9.866, 4.451, 22.682], [2.095, 7.938, 22.881], [7.339, 4.456, 22.887], [2.091, 4.439, 22.876], [2.691, 2.658, 17.482], [9.825, 2.699, 24.638], [5.87, 7.946, 24.28], [3.207, 2.691, 23.168], [4.341, 7.54, 13.025], [3.637, 5.139, 16.311], [9.469, 8.78, 16.97], [5.482, 3.562, 16.529], [3.654, 1.294, 12.876], [4.158, 9.462, 14.168], [3.261, 8.176, 17.32], [2.395, 6.93, 17.078], [8.166, 9.039, 15.295], [10.286, 0.621, 14.036], [1.005, 1.158, 19.025], [4.451, 7.989, 16.416], [2.678, 6.345, 14.356], [6.48, 8.323, 20.165], [7.796, 4.532, 15.926], [2.007, 5.02, 13.934], [0.104, 2.635, 16.868], [5.938, 9.428, 15.769], [2.077, 0.469, 14.782], [2.434, 9.452, 17.258], [3.812, 8.223, 18.798], [5.615, 5.731, 15.491], [6.339, 4.389, 15.5], [0.909, 10.109, 14.235]]}, "structure_after_r2SCAN": {"cell_angstrom": [10.5, 10.5, 30.0], "elements": "Si O O O O Si O Si O O O O O O O O Si O O O O Si Si O Si Si Si Si O O O O O O O O O Si O O O Si Si O O O Si O Si Si Si Si O O Si O O O O O O O Si Si O O Si Si O Si O O Hf O O O Hf O O Hf O Hf Hf Hf O O O Hf Hf Hf O O O O O O O O O O O Hf O Hf Hf O O O Hf Hf O Hf O Hf O O O O O Hf Hf O O O O O Hf O O O O Hf Hf O Hf O O O O O O O Hf Hf Gd Gd Gd O O O P O O O O O O O O P O Gd O O O O P P", "tags": "111110011001101000000000011101110111111111001001100110110110101100000001212111111121211212121212122122221121111111212222212221112212211122221222111111111111111111111111", "positions_angstrom": [[1.592, 8.979, 11.171], [4.685, 5.37, 12.365], [7.625, 0.106, 13.201], [6.222, 8.322, 13.384], [4.197, 0.475, 10.382], [8.188, 0.898, 6.945], [1.486, 5.811, 5.296], [3.921, 1.811, 11.282], [0.422, 7.85, 10.986], [5.612, 6.841, 7.293], [10.018, 4.666, 8.556], [8.407, 3.612, 10.007], [1.278, 9.446, 12.743], [2.063, 1.444, 7.916], [8.746, 9.02, 10.428], [3.98, 1.221, 5.968], [5.26, 0.381, 6.538], [0.76, 6.857, 7.612], [5.217, 0.581, 8.139], [10.128, 4.132, 6.049], [8.543, 2.496, 7.272], [6.962, 6.324, 8.091], [1.515, 7.2, 6.206], [6.756, 0.891, 6.133], [4.861, 9.972, 9.247], [7.678, 8.981, 13.533], [9.572, 2.568, 10.47], [0.804, 2.479, 17.866], [9.312, 0.175, 5.971], [7.128, 4.594, 11.972], [8.834, 6.265, 10.87], [2.076, 4.686, 12.348], [3.102, 7.544, 6.419], [0.174, 9.107, 15.026], [2.769, 2.802, 10.622], [3.029, 8.318, 11.218], [6.23, 9.379, 9.872], [1.724, 4.015, 10.924], [1.431, 10.275, 10.156], [10.293, 1.684, 9.298], [6.692, 5.55, 9.5], [5.639, 4.115, 12.41], [1.259, 4.335, 6.01], [4.125, 8.691, 8.554], [1.659, 5.277, 9.885], [7.865, 5.227, 7.226], [2.407, 1.551, 6.286], [8.871, 8.148, 12.79], [9.332, 7.764, 11.274], [0.943, 5.465, 8.433], [9.067, 4.085, 7.305], [7.701, 9.164, 9.229], [8.877, 1.603, 11.542], [0.387, 9.993, 7.835], [8.749, 1.292, 13.121], [0.29, 3.725, 18.874], [1.448, 0.438, 5.59], [8.743, 2.578, 14.065], [4.243, 1.035, 15.341], [7.754, 7.709, 8.524], [0.258, 3.405, 11.162], [8.077, 10.421, 8.29], [7.804, 5.023, 10.584], [3.399, 0.431, 14.104], [0.643, 8.482, 5.653], [5.111, 9.277, 6.214], [0.287, 9.986, 6.212], [4.492, 8.036, 7.097], [2.027, 2.975, 5.552], [0.948, 0.635, 8.837], [1.867, 4.512, 7.513], [5.203, 2.786, 11.554], [7.948, 9.608, 22.844], [5.12, 5.826, 19.567], [4.067, 9.601, 24.33], [8.582, 2.499, 20.584], [9.381, 0.663, 20.124], [5.973, 0.525, 20.06], [-0.365, 5.392, 16.759], [0.813, 5.824, 18.252], [3.325, 0.499, 18.605], [4.144, 7.628, 20.316], [0.114, 0.846, 23.941], [1.747, 9.775, 19.055], [6.833, 0.859, 22.561], [8.015, 6.192, 20.749], [5.882, 3.544, 13.97], [5.365, 0.854, 23.954], [6.955, 6.532, 18.946], [2.705, 6.092, 22.85], [3.074, 9.551, 20.674], [1.258, 9.594, 24.368], [2.892, 2.674, 20.793], [4.068, 6.096, 24.332], [2.874, 6.116, 20.775], [1.26, 6.091, 24.369], [2.687, 4.994, 18.336], [6.513, 6.108, 24.382], [1.263, 2.593, 24.368], [-0.03, 5.968, 20.088], [4.118, 4.352, 22.366], [0.116, 7.845, 23.945], [4.114, 0.849, 22.369], [0.115, 4.344, 23.944], [9.523, 3.913, 15.432], [4.681, 2.771, 19.031], [4.071, 2.604, 24.323], [6.638, 8.147, 17.413], [4.25, 1.764, 17.231], [9.734, 7.893, 20.307], [7.872, 4.803, 18.647], [4.178, 1.111, 20.285], [2.459, 3.933, 14.736], [9.097, 4.404, 20.101], [9.36, 0.858, 22.357], [0.29, 9.715, 20.497], [9.365, 7.853, 22.361], [4.118, 7.844, 22.372], [9.318, 9.608, 24.315], [5.364, 4.354, 23.956], [7.951, 6.108, 22.85], [0.252, 4.847, 14.053], [6.836, 7.856, 22.564], [6.514, 2.605, 24.376], [6.51, 9.605, 24.374], [8.232, 9.574, 20.685], [3.712, 4.366, 19.948], [8.647, 10.43, 18.297], [1.587, 0.844, 22.553], [9.319, 6.102, 24.323], [0.596, 8.012, 18.681], [7.949, 2.608, 22.846], [2.704, 9.595, 22.851], [5.719, 0.253, 17.375], [6.787, 9.741, 18.825], [8.605, 7.706, 18.72], [9.362, 4.356, 22.36], [1.591, 7.843, 22.56], [6.835, 4.361, 22.566], [1.587, 4.344, 22.555], [2.336, 2.534, 17.327], [9.321, 2.604, 24.317], [5.366, 7.851, 23.959], [2.703, 2.596, 22.846], [4.168, 7.449, 12.845], [3.47, 5.274, 16.159], [9.253, 8.747, 16.82], [5.184, 3.508, 16.366], [3.423, 1.284, 12.732], [3.91, 9.419, 14.005], [2.778, 8.085, 17.028], [1.868, 6.882, 16.761], [7.891, 9.011, 15.16], [10.14, 0.543, 13.54], [0.576, 1.088, 18.781], [4.005, 7.776, 16.198], [2.437, 6.296, 14.143], [5.968, 8.196, 19.921], [7.541, 4.284, 15.743], [1.769, 4.946, 13.828], [-0.209, 2.547, 16.586], [5.64, 9.288, 15.651], [1.815, 0.462, 14.592], [2.075, 9.414, 16.924], [3.226, 8.083, 18.54], [5.497, 5.657, 15.291], [6.086, 4.252, 15.332], [0.697, 10.071, 14.018]]}, "run_times": ["melt and quench of 2 cells with the learned potential PET-MAD, 64 runs (168 atoms): 2,026 to 5,715 s each on 4 vCPUs (AMD EPYC, Intel Xeon).", "r²SCAN relaxation in VASP, 127 runs (168 atoms): 1,042 to 12,945 s each on 16 vCPUs (AMD EPYC, Intel Xeon).", "HSE06 single point in VASP, 4 runs (168 atoms): 2,112 to 3,821 s each on 16 vCPUs (AMD EPYC)."]}